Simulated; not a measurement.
{"formula": "RhPd2Pt", "space_group": "P4/mmm", "property": "Bader charges", "method": {"name": "r²SCAN, with Bader's analysis of the density", "program": "our DFT code", "known_error": "In our tests on over 100 crystals, our DFT code's and VASP's mean charges of an element differed by 0.01 e in the median, and by about 0.3 e at most, in perchlorates, where our DFT code's match a calculation with all the electrons."}, "notes": ["A Bader charge is not an oxidation state: in a salt it's usually smaller, and in an alloy it also counts how the atoms share the space.", "Our own script averages the atoms' charges, and gives any maximum of the density on a bond between two like atoms of a non-metal or metalloid to those atoms.", "Electrons between the atoms, as in an electride, count as an atom's unless the density has a maximum there.", "The values leave out spin–orbit coupling.", "The remaining notes are on the crystal's structure and ground state.", "The magnetic orders were compared without spin–orbit coupling, which is strong on Rh, and can change which is lowest.", "r²SCAN can give a metal moments that are too large, or that the real one lacks, and can choose the wrong order."], "values": {"mean_charges_e": {"Rh": 0.1, "Pd": 0.04, "Pt": -0.17}, "mean_basin_volumes_Å3": {"Rh": 14.5, "Pd": 14.2, "Pt": 16.4}}, "structure": {"cell": {"a": 2.737, "c": 7.918}, "sites": [["Rh", "1a", 0, 0, 0], ["Pd", "2h", 0.5, 0.5, 0.2437], ["Pt", "1b", 0, 0, 0.5]], "relaxed_in": "r²SCAN", "starting_structure": "a calculated one from the Alexandria database"}, "ground_state": {"method": "r²SCAN", "program": "our DFT code", "energy_above_hull_meV_per_atom": 48, "magnetic_order": "ferromagnetic"}, "run_times": {"this_property": ["Our DFT code, r²SCAN single point with Bader charges (4 atoms, 3,468 k-points, spin-polarised): 1.9 min on 4 vCPUs (Intel Xeon)."]}}